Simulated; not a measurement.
{"formula": "Hf", "space_group": "Fmm2", "property": "relaxed structure and formation energy", "method": {"name": "r²SCAN", "program": "dft", "known_error": "On elements in our tests, it missed measured volumes by 1.5% on average. Its competing phases and elements may have used any of our builds. Put on one zero, their energies agreed within 0.13 meV per atom in nine of ten, but about one magnetic run in fifty ended in another state."}, "notes": ["A learned potential took the relaxation's first steps, and DFT finished it. No distortion of lower symmetry was looked for, except any that an order of spins or orbitals brings, so the crystal may be unstable against one.", "The values with spin–orbit coupling rest on a further run, with no atom moved and the spins started along c. All the others leave it out.", "The hull is built from a list of measured and predicted phases of these elements, in the same method. Most of those were relaxed by a learned potential and then loosely by DFT, which in a few left the potential's cell as it was.", "In our tests the cohesive energies of 22 transition metals missed by 0.4 eV per atom on average, and a compound carries its elements' errors in proportion.", "The states at the Fermi level are averaged over about 0.1 eV.", "A label such as Hf1 counts that element's sites, in the structure's order.", "The formation energy is relative to hcp Hf."], "caution": "Some of these results are doubtful; see the notes after them.", "values": {"formation_energy_eV_per_atom": 0.086, "energy_above_hull_meV_per_atom": 86, "cohesive_energy_eV_per_atom": 6.28, "band_gap_eV": 0.0, "states_at_fermi_level_per_eV_per_atom": 1.23, "unenhanced_sommerfeld_coefficient_mJ_per_K2_per_mol_of_atoms": 2.9, "density_g_per_cm3": 13.21, "volume_Å3_per_atom": 22.44, "magnetic_order": "ferromagnetic", "kind_of_order_is_decided_in_this_method": false, "net_moment_μB_per_formula_unit": 0.14, "formation_energy_with_spin_orbit_eV_per_atom": 0.086, "band_gap_with_spin_orbit_eV": 0.0, "states_at_fermi_level_with_spin_orbit_per_eV_per_atom": 1.22, "dimensions_of_bonding": 3, "is_polar": true, "nearest_neighbours_Å": {"Hf–Hf": 3.1}, "neighbours": {"Hf1": "12 Hf at 3.10 to 3.20 Å [anticuboctahedron]", "Hf2": "11 Hf at 3.10 to 3.20 Å"}}, "measured": ["Measured on Hf (α, A3, P63/mmc): Sommerfeld coefficient 2.21 mJ/(K²·mol of atoms).", "Measured on Hf (hex, P63/mmc): Sommerfeld coefficient 2.16 mJ/(K²·mol of atoms).", "Measured on Hf (hcp, P63/mmc): band gap 0 eV (a metal, no gap).", "Measured on Hf (P63/mmc): band gap 0 eV (a metal, no gap).", "Measured on Hf (phase not stated): band gap 0 eV (a metal, no gap).", "Measured on Hf (P63/mmc): cohesive energy 148.5 kcal/mol (298 K).", "Measured on Hf (P63/mmc): cohesive energy 619 kJ/mol, or 6.42 eV per atom (atomisation enthalpy).", "Measured on Hf (P63/mmc): cohesive energy 619.2 kJ/mol (enthalpy of atomisation).", "Measured on Hf (α, P63/mmc): density 13.3 g/cm³.", "Measured on Hf (hex, P63/mmc): density 13.1 g/cm³.", "Measured on Hf (hcp, P63/mmc): density 13.3 g/cm³ (298 K).", "Measured on Hf (P63/mmc): volume 22.38 Å³/atom (diffraction).", "Measured on Hf (P63/mmc): volume 22.35 Å³/atom (diffraction)."], "structure": {"cell": {"a": 3.203, "b": 15.36, "c": 5.473}, "sites": [["Hf", "4a", 0, 0, 0], ["Hf", "8c", 0, 0.1633, 0.3389]], "relaxed_in": "r²SCAN", "before_relaxation": {"source": "a calculated one from the Alexandria database", "space_group": "Fmm2", "cell": {"a": 3.195, "b": 15.356, "c": 5.486}, "sites": [["Hf", "4a", 0, 0, 0], ["Hf", "8c", 0, 0.1635, 0.3376]]}}, "notes_on_the_results": {"notes": ["Another structure of this formula, a measured one (COD 1539076) in space group P6_3/mmc, lies 86 meV per atom below the crystal. That structure has a formation energy of 0.000 eV per atom and 22.4 Å³ per atom, and is listed with 2 atoms in its primitive cell. On its own mesh of k-points, that structure's gap is zero in r²SCAN.", "The magnetic order is undecided, since the lowest states are too close to rank with confidence. DFT often gives a metal weak moments that the real one lacks, so this one's may not be real."]}, "run_times": {"relaxation_and_ground_state": ["The learned potential PET-MAD, first guess at the structure, which DFT may not use (3 atoms): 12 s on 4 vCPUs (AMD EPYC).", "r²SCAN single point, 7 runs: from 10 s (3 atoms, 576 k-points, light settings) to 97 s (3 atoms, 576 k-points, spin-polarised, light settings) on 4 vCPUs (Intel Xeon), summing to 4.7 min.", "r²SCAN relaxation (3 atoms, 576 k-points, spin-polarised, 5 steps): 65 s on 4 vCPUs (Intel Xeon).", "r²SCAN relaxation, 2 runs (3 atoms, 3,240 k-points, 5 steps): 48 s (spin-polarised) and 52 s on 16 vCPUs.", "r²SCAN single point with band energies (3 atoms, 3,240 k-points, bands at 522 k-points, spin-polarised): 34 s on 16 vCPUs (AMD EPYC).", "r²SCAN single point with density of states (3 atoms, 2,304 k-points, spin-polarised): 48 s on 16 vCPUs (Intel Xeon).", "r²SCAN+SOC single point with density of states (3 atoms, 2,304 k-points): 64 s on 16 vCPUs (AMD EPYC).", "Together these used 89 vCPU-minutes."]}}